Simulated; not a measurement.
{"formula": "Sr2AgGa2", "space_group": "C2/m", "property": "optical response and colour of a metal", "method": {"name": "r²SCAN", "program": "dft", "known_error": "In our tests on 21 metals, its reflectance near 633 nm missed the measured one by 4 percentage points in the median, but by 19 to 28 in copper, TiN and AuAl₂, and in an earlier test by 38 in VN."}, "notes": ["The spectrum is that of independent particles, without local fields or spin–orbit coupling. The free electrons' damping isn't calculated, but taken as 0.1 eV. The transitions between bands are smeared by 0.1 eV, and their lifetimes, which would smooth peaks and dips, are left out.", "A reflectance is a flat surface's at normal incidence, and the colour is that of its mirror reflection in daylight. They and ε are means over polarisations. The film is free-standing and has that mean ε, and the sunlight is AM1.5G. The sphere is far smaller than the wavelength, and a value for a range is a mean over photon energy. The dip is the lowest clear local minimum from 390 to 750 nm, and its place is only rough.", "r²SCAN puts the filled d bands of Ag too high, so any transitions from them begin too low, in a true metal by some tenths of an eV.", "The lowest plasmon is taken as the first energy at which ε₁ rises through zero with an ε₂ under 2, or under 5 if that zero is sharp. The strongest peak of energy loss can lie far higher. Over 8 eV ε₁ often grazes zero, so the plasmon can be many eV wide, and another zero could have counted. Its energy hasn't been tested against measurement."], "structure": {"cell": {"a": 11.14, "b": 4.785, "c": 11.558, "beta": 116.94}, "sites": [["Sr", "4i", 0.0897, 0, 0.3862], ["Sr", "4i", 0.3044, 0, 0.8392], ["Ag", "4i", 0.3976, 0, 0.1599], ["Ga", "4i", 0.0632, 0, 0.9337], ["Ga", "4i", 0.3933, 0, 0.3959]], "relaxed_in": "r²SCAN", "starting_structure": "a calculated one from the Alexandria database"}, "values": {"unscreened_plasma_energy_of_free_electrons_eV": 2.6, "least_unscreened_plasma_energy_over_polarisations_eV": 1.87, "polarisation_of_plasmon_and_onset": "in the direction in which the crystal conducts best", "lowest_plasmon_eV": 11.1, "interband_onset_eV": null, "reflectance_percent": {"450 nm": 50, "550 nm": 56, "633 nm": 55, "650 nm": 56}, "permittivity_at_633_nm": {"ε1": -4.4, "ε2": 15}, "dip_in_reflectance": {"wavelength_nm": 400, "reflectance_percent": 38}, "interband_ε2": {"0.5 eV": 56, "0.75 eV": 41, "1 eV": 29, "1.25 eV": 20, "1.5 eV": 21, "2 eV": 14, "3 eV": 5.7, "5 eV": 4.8}, "plasmonic_quality_−ε1/ε2_at_633_nm": 0.3, "colour_CIELAB": {"L*": 79, "a*": -4, "b*": 6, "C*": 7}, "sunlight_absorbed_by_an_opaque_piece_percent": 43, "daylight_through_a_10_nm_film_percent": 32, "width_of_hyperbolic_range_eV": 0.0, "absorption_of_a_small_sphere_in_water_um2_per_um3": {"400 to 700 nm": 29, "700 to 1350 nm": 6.6}, "mean_interband_ε2_from_800_to_2500_nm": 31}, "ground_state": {"method": "r²SCAN", "program": "dft", "energy_above_hull_meV_per_atom": 57, "magnetic_order": "none"}, "notes_on_the_results": {"notes": ["The free electrons' plasma energy is 2.60 eV (3.3 along b, 2.5 at 14° from c and 1.9 at 41° from a). The plasmon is given for light polarised in the direction in which the crystal conducts best. That polarisation's ε₁ first rises through zero at 2.92 eV, but with an ε₂ of 5.6 that is too damped to count as a plasmon. The lowest zero that is sharp, or has little loss, is the plasmon at 11.10 eV.", "For light polarised in the direction in which the crystal conducts best, the ε₂ of the transitions between bands is already over 1 at 0.3 eV, the lowest energy that is looked at, so no onset is given. A clear window, in which it stays under 1 just above the plasmon, is looked for only where the plasmon lies under 5 eV.", "At 633 nm, depending on the polarisation, the reflectance runs from 53 to 60%, a contrast of 7 points.", "The absorption of a small sphere of it in water has no strong, clear peak between 0.5 and 5 eV, but rises to 85 μm² per μm³ by 5 eV. The sphere's plasmon needs ε₁ near −3.5 and a small ε₂.", "From 0.3 eV, the lowest energy that is looked at, to 1.64 eV, ε₁ is negative for one polarisation and positive for another, and that is the widest of several such stretches. But to count as hyperbolic it has to be larger in size than ε₂ in both, and no such range is 0.05 eV wide. Within that stretch it comes nearest at 0.80 eV, where ε is −30 + 51i at 14° from c and 14 + 33i at 13° from a."]}, "run_times": {"this_property": ["r²SCAN single point with independent-particle optics (10 atoms, 240 k-points, 120-point k-mesh for the optics, 162 bands, k·p interpolation between the k-points): 35 s on 16 vCPUs (AMD EPYC)."]}}